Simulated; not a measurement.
{"material": "MgB₂ on ZnO(10-10)", "family": "contacts to zinc oxide and gallium oxide", "design": {"semiconductor": "ZnO", "face": "(10-10)", "contact": "MgB2"}, "name": "MgB₂ on ZnO(10-10)", "semiconductor": "ZnO", "semiconductor_face": "(10-10)", "contact": "MgB2", "contact_structure": "relaxed from COD 1000026", "contact_space_group": "P6/mmm", "spin": "none, so any magnetic order is left out", "terminating_element": null, "segregated_element": null, "method": "Periodic cells of alternating semiconductor and contact, each with two interfaces and its own orientation of the contact, which takes the strain. The learned potential PET-MAD chose each cell's endings and arrangement. Our DFT code then relaxed all but the semiconductor's middle in r²SCAN (PAW, 480 eV). A barrier joins r²SCAN's Fermi level to the bulk's HSE06 band edges through the electrostatic potential in that middle, with spin–orbit coupling in the valence edge. It and the interface energy are means of the cell's two interfaces. The interface energy is against the bulk semiconductor and the strained contact, whose strain energy is the learned potential's, at the chemical potentials given, which are in the middle of any range that is left free, and against the pure element for any added atoms. That with no reservoir has each cell at the potentials that favour it least, of those that the two crystals allow. A relaxation has settled once its forces are under 0.12 eV/Å and the next step promises under 0.03 eV, or once they are under 0.35 eV/Å and two steps have gained under 0.03 eV.", "check_against_measurements": {"summary": "This method failed its comparison with measurements on such contacts. Against published electron barriers of 28 contacts on ZnO and β-Ga₂O₃, it was 0.57 eV off (root mean square), and 0.28 eV too low on average. The difference between two contacts was 0.75 eV off, which is worse than the 0.25 eV of predicting none, as it makes barriers vary with the metal far more than measured ones do. Compounds and interface energies are unchecked. That comparison came before the search was made to favour stoichiometric faces, and a rerun of most of its cases was still worse than predicting none. The calculated gaps of ZnO and β-Ga₂O₃ are only 2.50 and 4.19 eV, against a measured 3.35 (as quoted in Allen's thesis, University of Canterbury, 2008) and 4.88 (as quoted by Mock et al., Physical Review B 96, 245205, 2017), so hole barriers are probably too low. So these values are this method's, and aren't known to be a real contact's.", "properties": {}}, "notes": ["every interface is clean and at 0 K; the search lets the outer 3 to 4 Å of each crystal mix, which for a reactive metal can take up most or all of the contact, as that may be only 11 Å thick", "the search is short and can miss the lowest arrangement, and the barriers have no image lowering or band bending", "the k-mesh is shifted to leave out the zone's centre, so states at a band's very edge aren't sampled; a negative barrier means that the Fermi level lies in the band, and its size is rough", "VASP supplied the band edges' small steps from the k-mesh to the true extrema, and the spin–orbit shift", "in choosing the cells, any more or less O than a stoichiometric face has was priced at whichever end of the semiconductor's range of chemical potentials favours it least"], "caution": "Some of these results are doubtful; see the notes after them.", "electron_barrier_eV": -0.05, "hole_barrier_eV": 2.55, "hse06_band_gap_eV": 2.5, "interface_energy_J_per_m2": -2.99, "interface_energy_with_no_reservoir_J_per_m2": -0.98, "values_are": "means over the cells", "cells_without_a_result": 0, "barrier_standard_error_eV": 0.27, "barrier_standard_error_is": "from the 0.27 eV by which such a contact's cells usually scatter", "chemical_potentials_against_the_elements_eV": {"Zn": -1.64, "O": -1.64, "Mg": -0.27, "B": -0.14}, "cells": [{"contact_face": "(0001)", "contact_strains_percent": [5.5, -1.7], "area_angstrom2": 33.8, "formula": "B32Mg23O32Zn28", "electron_barrier_eV": -0.05, "hole_barrier_eV": 2.55, "interface_energy_J_per_m2": -2.99, "rough_electron_barriers_at_the_semiconductors_upper_and_lower_faces_from_the_field_in_its_middle_eV": [-0.22, 0.13], "k_mesh": [6, 6, 1], "largest_force_eV_per_angstrom": 0.091, "relaxation_settled": true, "thickest_mixed_layer_angstrom": 2.2, "contact_atoms": 55, "contact_atoms_over_3.6_angstrom_from_the_semiconductors": 28, "structure_from_the_learned_potential": {"lattice_angstrom": [[3.239, 5.226, 0.0], [-3.239, 5.226, 0.0], [0.041, -0.72, 38.474]], "species": ["B", "B", "B", "B", "B", "B", "B", "B", "Mg", "Mg", "Mg", "Mg", "O", "O", "O", "O", "Mg", "Mg", "Zn", "Zn", "Zn", "Zn", "O", "O", "Zn", "O", "O", "Zn", "Zn", "Zn", "O", "Zn", "O", "Zn", "O", "Zn", "O", "Zn", "O", "Zn", "O", "Zn", "O", "Zn", "O", "Zn", "O", "Zn", "O", "Zn", "O", "Zn", "O", "Zn", "O", "Zn", "O", "Zn", "O", "Zn", "O", "Zn", "Zn", "O", "O", "O", "O", "Zn", "Mg", "Zn", "Zn", "O", "O", "O", "O", "Mg", "Mg", "Mg", "Mg", "B", "B", "B", "B", "B", "B", "B", "B", "Mg", "Mg", "Mg", "Mg", "B", "B", "B", "B", "B", "B", "B", "B", "Mg", "Mg", "Mg", "Mg", "B", "B", "B", "B", "B", "B", "B", "B", "Mg", "Mg", "Mg", "Mg"], "cartesian_positions_angstrom": [[-0.037, 9.044, -15.398], [1.582, 6.431, -15.379], [1.576, 2.932, -15.368], [-1.659, 6.428, -15.361], [-0.038, 5.542, -15.36], [-0.039, 3.813, -15.351], [-1.652, 2.942, -15.352], [-0.034, 0.328, -15.349], [-0.013, 7.27, -13.624], [1.622, 4.708, -13.594], [-0.087, 2.021, -13.506], [-1.778, 4.648, -13.459], [-0.131, 8.972, -12.541], [-1.51, 6.384, -12.378], [1.456, 6.42, -12.375], [0.051, 3.775, -12.346], [1.714, 2.918, -11.446], [-0.066, 5.485, -11.277], [1.692, 7.744, -10.876], [0.33, 2.962, -9.244], [-0.201, 7.482, -9.169], [-0.01, 5.286, -7.772], [-0.002, 8.437, -7.437], [0.004, 3.282, -7.381], [-0.001, 10.327, -7.151], [1.579, 5.836, -6.588], [-1.588, 5.836, -6.571], [1.64, 7.808, -6.527], [-1.639, 7.808, -6.479], [1.602, 5.24, -4.654], [1.624, 3.261, -4.664], [-1.603, 5.219, -4.643], [-1.622, 3.243, -4.685], [0.0, 2.62, -3.74], [0.0, 0.64, -3.74], [0.0, 7.846, -3.74], [0.0, 5.866, -3.74], [0.0, 0.008, -1.87], [0.0, 8.479, -1.87], [0.0, 5.233, -1.87], [0.0, 3.253, -1.87], [1.619, 2.62, -0.935], [-1.619, 5.866, -0.935], [-1.619, 2.62, -0.935], [1.619, 5.866, -0.935], [-1.619, 5.233, 0.935], [-1.619, 3.253, 0.935], [1.619, 5.233, 0.935], [1.619, 3.253, 0.935], [0.0, 7.846, 1.87], [0.0, 5.866, 1.87], [0.0, 2.62, 1.87], [0.0, 0.64, 1.87], [0.0, 5.233, 3.74], [0.0, 3.253, 3.74], [0.0, 0.008, 3.74], [0.0, 8.479, 3.74], [-1.62, 2.638, 4.701], [1.619, 5.89, 4.622], [1.62, 2.637, 4.7], [-1.62, 5.889, 4.622], [1.621, 5.147, 6.39], [-1.62, 5.146, 6.39], [1.61, 3.194, 6.674], [-1.607, 3.193, 6.675], [-0.0, 5.843, 7.268], [-0.0, 0.599, 7.27], [0.001, 7.776, 7.617], [0.002, 2.514, 7.649], [0.001, 10.14, 8.907], [0.001, 4.986, 8.936], [0.001, 3.143, 9.635], [0.001, 8.335, 9.664], [-1.632, 5.647, 9.926], [1.633, 5.647, 9.926], [0.0, 1.418, 10.947], [1.615, 3.891, 10.946], [-1.614, 3.891, 10.947], [0.001, 6.651, 10.972], [-1.619, 7.448, 12.723], [1.622, 7.448, 12.723], [0.001, 4.843, 12.735], [0.001, 10.069, 12.737], [0.001, 3.112, 12.734], [0.001, 8.341, 12.737], [-1.618, 5.717, 12.761], [1.62, 5.717, 12.761], [1.62, 3.961, 14.45], [0.0, 6.587, 14.453], [0.001, 1.361, 14.453], [-1.618, 3.961, 14.449], [0.002, 10.055, 16.194], [1.621, 7.443, 16.193], [-1.617, 7.443, 16.193], [0.002, 4.829, 16.194], [0.001, 8.322, 16.189], [1.62, 5.708, 16.186], [-1.618, 5.708, 16.186], [0.001, 3.096, 16.189], [1.62, 3.963, 17.928], [0.001, 6.577, 17.927], [0.0, 1.351, 17.927], [-1.619, 3.963, 17.928], [0.002, 10.052, 19.651], [1.622, 7.438, 19.652], [-1.618, 7.438, 19.651], [0.002, 4.824, 19.651], [0.001, 8.318, 19.664], [1.622, 5.705, 19.656], [-1.62, 5.704, 19.657], [0.001, 3.09, 19.657], [1.616, 3.963, 21.404], [0.002, 6.567, 21.403], [-0.001, 1.346, 21.41], [-1.614, 3.961, 21.406]]}, "structure_relaxed_in_r2scan": {"lattice_angstrom": [[3.239, 5.226, 0.0], [-3.239, 5.226, 0.0], [0.133, -0.784, 38.593]], "species": ["B", "B", "B", "B", "B", "B", "B", "B", "Mg", "Mg", "Mg", "Mg", "O", "O", "O", "O", "Mg", "Mg", "Zn", "Zn", "Zn", "Zn", "O", "O", "Zn", "O", "O", "Zn", "Zn", "Zn", "O", "Zn", "O", "Zn", "O", "Zn", "O", "Zn", "O", "Zn", "O", "Zn", "O", "Zn", "O", "Zn", "O", "Zn", "O", "Zn", "O", "Zn", "O", "Zn", "O", "Zn", "O", "Zn", "O", "Zn", "O", "Zn", "Zn", "O", "O", "O", "O", "Zn", "Mg", "Zn", "Zn", "O", "O", "O", "O", "Mg", "Mg", "Mg", "Mg", "B", "B", "B", "B", "B", "B", "B", "B", "Mg", "Mg", "Mg", "Mg", "B", "B", "B", "B", "B", "B", "B", "B", "Mg", "Mg", "Mg", "Mg", "B", "B", "B", "B", "B", "B", "B", "B", "Mg", "Mg", "Mg", "Mg"], "cartesian_positions_angstrom": [[-0.191, 9.223, -15.375], [1.441, 6.604, -15.354], [1.578, 3.061, -15.356], [-1.814, 6.61, -15.343], [-0.039, 5.674, -15.342], [-0.196, 3.995, -15.33], [-1.651, 3.062, -15.326], [-0.041, 0.454, -15.329], [-0.06, 7.392, -13.535], [1.553, 4.834, -13.505], [-0.108, 2.122, -13.326], [-1.796, 4.741, -13.317], [-0.192, 9.113, -12.555], [-1.546, 6.524, -12.354], [1.433, 6.54, -12.341], [0.056, 3.936, -12.326], [1.723, 3.072, -11.349], [-0.147, 5.596, -11.16], [1.727, 7.565, -10.638], [0.311, 2.87, -9.134], [-0.249, 7.614, -9.13], [-0.015, 5.3, -7.784], [0.008, 8.497, -7.382], [0.024, 3.351, -7.281], [0.005, 10.423, -7.334], [1.591, 5.872, -6.608], [-1.59, 5.87, -6.574], [1.641, 7.843, -6.518], [-1.61, 7.844, -6.454], [1.603, 5.257, -4.706], [1.625, 3.281, -4.618], [-1.604, 5.227, -4.688], [-1.623, 3.253, -4.644], [0.0, 2.62, -3.74], [0.0, 0.64, -3.74], [0.0, 7.846, -3.74], [0.0, 5.866, -3.74], [0.0, 0.008, -1.87], [0.0, 8.479, -1.87], [0.0, 5.233, -1.87], [0.0, 3.253, -1.87], [1.619, 2.62, -0.935], [-1.619, 5.866, -0.935], [-1.619, 2.62, -0.935], [1.619, 5.866, -0.935], [-1.619, 5.233, 0.935], [-1.619, 3.253, 0.935], [1.619, 5.233, 0.935], [1.619, 3.253, 0.935], [0.0, 7.846, 1.87], [0.0, 5.866, 1.87], [0.0, 2.62, 1.87], [0.0, 0.64, 1.87], [0.0, 5.233, 3.74], [0.0, 3.253, 3.74], [0.0, 0.008, 3.74], [0.0, 8.479, 3.74], [-1.621, 2.639, 4.72], [1.619, 5.893, 4.609], [1.621, 2.639, 4.72], [-1.62, 5.893, 4.609], [1.622, 5.17, 6.399], [-1.626, 5.17, 6.399], [1.605, 3.215, 6.663], [-1.609, 3.215, 6.663], [-0.002, 5.879, 7.245], [-0.002, 0.641, 7.253], [-0.002, 7.806, 7.65], [-0.002, 2.552, 7.667], [-0.003, 10.211, 8.916], [-0.002, 5.044, 8.934], [-0.004, 3.204, 9.617], [-0.004, 8.393, 9.626], [-1.634, 5.718, 9.901], [1.627, 5.718, 9.902], [-0.002, 1.499, 10.949], [1.608, 3.972, 10.95], [-1.611, 3.972, 10.95], [-0.002, 6.729, 10.965], [-1.616, 7.53, 12.706], [1.625, 7.53, 12.703], [0.004, 4.921, 12.709], [0.005, 10.147, 12.711], [-0.002, 3.216, 12.72], [-0.001, 8.444, 12.715], [-1.621, 5.825, 12.729], [1.618, 5.825, 12.732], [1.622, 4.054, 14.448], [0.003, 6.676, 14.449], [0.003, 1.45, 14.451], [-1.616, 4.054, 14.447], [0.053, 10.132, 16.207], [1.678, 7.517, 16.209], [-1.561, 7.517, 16.21], [0.053, 4.906, 16.206], [-0.046, 8.429, 16.201], [1.578, 5.815, 16.199], [-1.66, 5.815, 16.199], [-0.046, 3.204, 16.204], [1.628, 4.054, 17.973], [0.009, 6.666, 17.972], [0.009, 1.44, 17.975], [-1.61, 4.054, 17.973], [0.044, 10.128, 19.719], [1.662, 7.517, 19.733], [-1.578, 7.515, 19.716], [0.043, 4.902, 19.73], [-0.024, 8.421, 19.736], [1.594, 5.808, 19.724], [-1.646, 5.808, 19.736], [-0.026, 3.194, 19.726], [1.627, 4.05, 21.456], [0.01, 6.657, 21.459], [0.012, 1.436, 21.471], [-1.61, 4.051, 21.473]]}}], "notes_on_the_results": {"notes": ["in cell 1 one or more of the contact's atoms have at least four O neighbours, as in their oxide, which the mixed layer's thickness can miss; the barrier is that of this reacted interface", "in cell 1 the two interfaces together hold much more O than the semiconductor's formula gives, as the search could add and remove atoms; a real contact with less O to draw on could have another barrier", "at electron barriers under 0.37 eV the Fermi level is inside r²SCAN's own conduction band, whose electrons may hold the barrier up", "in its cell the two crystals have mixed, so the interface isn't abrupt: the barrier there is that of the mixed layer found, and not of the contact's own crystal and face, and the interface energy includes the heat of that reaction, as far as this thin cell and short search let it go", "the search could add or remove atoms at the chemical potentials given, as if from a reservoir, and the interface energy includes what that gained; had the two crystals been their only source, with pure elements left over, the same cells would give −0.98 J/m², or less if those elements reacted in turn"]}, "run_times": ["structure search with the learned potential PET-MAD (115 atoms): 398 s on 16 vCPUs (AMD EPYC).", "r²SCAN relaxation in our DFT code (115 atoms): 252 s on 16 vCPUs (Intel Xeon).", "r²SCAN single point in our DFT code (115 atoms): 494 s on 16 vCPUs (Intel Xeon)."]}